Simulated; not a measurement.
{"material": "amorphous Ta₀.₉Al₀.₁O₁.₇₅N₀.₄₄ on Si", "family": "amorphous insulators on silicon, germanium and other cubic channels", "design": {"channel": "Si", "host": "Ta", "guest": "Al", "share": 0.1, "nitrogen": 0.2}, "what": "one cell of amorphous Ta₀.₉Al₀.₁O₁.₇₅N₀.₄₄", "formula": "Al3Ta29N14O56", "method": "Quenched from the melt with the learned potential PET-MAD, which also gave the vibrations, and relaxed with its cell in r²SCAN (our DFT code). The gap with vibrations is from one snapshot, so its difference from the gap at rest is noisy. A gap is at Γ. It passes over one filled level for every 20 anions, and up to as many empty ones that are spread over fewer than ten atoms. The optical permittivity is from r²SCAN in VASP.", "check_against_measurements": {"summary": "This method failed its check, against internal photoemission from one group on 12 channels and photoemission from seven groups on silicon. Between channels, a change in the insulator's conduction edge over the channel's valence edge was 0.68 eV off (root mean square), where 0.5 was allowed and predicting no change gives 0.70. A change of insulator was 0.69 eV off for electrons, against 0.64, and 0.87 for holes, against 0.92. Without silica, both were about twice as far off as predicting no change. Against internal photoemission, the conduction edges of insulators other than silica lay 0.5 eV too low on silicon, on average, and 0.5 eV too high on germanium. Barriers for holes were 0.7 eV too high on average, and Al₂O₃'s and HfO₂'s on silicon 0.9 to 2.3 eV too high. Nine of the alloy channels weren't compared, SiGe among them. The channel's gap, which the barrier for electrons subtracts, is unchecked, as are the density, the permittivity and the bonds.", "properties": {}}, "caveats": ["By our own rule, a cell is partly crystallised if its cations' strongest Bragg peak is over half a perfect crystal's. Glassy ones have 0.15 to 0.4 of it, and some lie between.", "The hybrid's gaps of these glasses can miss those of real films by about 2 eV either way. Silica's is 9.9 eV against a measured 8.9 (Afanas'ev and Stesmans, 2000)."], "quench_ps": 13.8, "partly_crystallised": false, "density_g_cm3": 6.859, "optical_permittivity_zz": 4.276, "gap_ev": {"r2scan": 3.048, "hse06": 3.894, "dielectric_dependent_pbe0": 4.518, "dielectric_dependent_pbe0_with_vibrations": 4.472}, "cations": {"Al": {"anions_around": 4.0, "median_bond_angstrom": 1.817}, "Ta": {"anions_around": 5.552, "median_bond_angstrom": 1.987}}, "largest_force_left_ev_angstrom": 0.027, "structure_from_learned_potential": {"lattice_angstrom": [[11.625, 0.0, 0.0], [0.0, 11.625, 0.0], [0.0, 0.0, 11.625]], "sites_fractional": [["Al", 0.9483, 0.1536, 0.2124], ["Ta", 0.2053, 0.4374, 0.6619], ["O", 0.5037, 0.7893, 0.8651], ["O", 0.3187, 0.1781, 0.1151], ["Ta", 0.9004, 0.3949, 0.5715], ["O", 0.4311, 0.2109, 0.6285], ["O", 0.5326, 0.3763, 0.472], ["Ta", 0.2634, 0.0454, 0.0071], ["O", 0.0485, 0.0575, 0.8], ["O", 0.6681, 0.9483, 0.7858], ["Al", 0.1051, 0.9195, 0.2026], ["N", 0.3925, 0.5963, 0.9331], ["O", 0.1818, 0.9018, 0.7104], ["Ta", 0.0815, 0.4266, 0.3065], ["Ta", 0.4831, 0.389, 0.6244], ["Ta", 0.5653, 0.2747, 0.9063], ["O", 0.8093, 0.3531, 0.7089], ["O", 0.3631, 0.7264, 0.7024], ["O", 0.8067, 0.7279, 0.9504], ["N", 0.6146, 0.5693, 0.8397], ["Ta", 0.5107, 0.2009, 0.214], ["O", 0.055, 0.7794, 0.1768], ["O", 0.7415, 0.7442, 0.729], ["O", 0.0344, 0.4634, 0.6612], ["N", 0.8445, 0.5484, 0.8214], ["O", 0.4114, 0.9863, 0.9705], ["O", 0.787, 0.31, 0.4786], ["N", 0.3746, 0.4731, 0.7379], ["Ta", 0.4323, 0.095, 0.4709], ["O", 0.3227, 0.3902, 0.5401], ["Ta", 0.3111, 0.4591, 0.9122], ["Ta", 0.971, 0.0913, 0.9746], ["N", 0.1225, 0.1647, 0.0074], ["Ta", 0.5115, 0.9595, 0.8416], ["Ta", 0.1522, 0.9569, 0.5022], ["O", 0.7999, 0.0933, 0.5773], ["O", 0.5599, 0.5491, 0.6335], ["O", 0.9034, 0.9024, 0.7432], ["N", 0.4041, 0.2089, 0.3623], ["Ta", 0.2058, 0.7361, 0.6691], ["Ta", 0.728, 0.5885, 0.7084], ["O", 0.4221, 0.9956, 0.719], ["O", 0.2766, 0.108, 0.8532], ["O", 0.0183, 0.0056, 0.573], ["Ta", 0.4664, 0.6139, 0.7731], ["O", 0.476, 0.372, 0.2288], ["N", 0.2673, 0.0681, 0.5501], ["O", 0.5618, 0.1242, 0.8632], ["O", 0.8292, 0.5353, 0.0826], ["O", 0.5668, 0.2373, 0.0657], ["Ta", 0.0178, 0.5582, 0.8424], ["O", 0.821, 0.7485, 0.1925], ["Ta", 0.6825, 0.7993, 0.1295], ["Ta", 0.0593, 0.8887, 0.8213], ["O", 0.0261, 0.6235, 0.9866], ["O", 0.1564, 0.5792, 0.3592], ["Ta", 0.732, 0.5808, 0.9679], ["O", 0.9886, 0.3922, 0.9011], ["N", 0.9994, 0.5328, 0.222], ["Ta", 0.4125, 0.8927, 0.2286], ["O", 0.8151, 0.5341, 0.5737], ["O", 0.2194, 0.5895, 0.5817], ["O", 0.2112, 0.2747, 0.6988], ["O", 0.4128, 0.3272, 0.9155], ["O", 0.3916, 0.5575, 0.3976], ["O", 0.3183, 0.7721, 0.3057], ["O", 0.5768, 0.3338, 0.7449], ["Ta", 0.7431, 0.1636, 0.4337], ["Ta", 0.8492, 0.3259, 0.8606], ["Ta", 0.1838, 0.2703, 0.1156], ["O", 0.7098, 0.3679, 0.9393], ["O", 0.2525, 0.9556, 0.1571], ["N", 0.1967, 0.7948, 0.5137], ["O", 0.1521, 0.9265, 0.9535], ["O", 0.2208, 0.4109, 0.0433], ["N", 0.0567, 0.2737, 0.2264], ["N", 0.6137, 0.6651, 0.0637], ["O", 0.119, 0.963, 0.3489], ["O", 0.8832, 0.1838, 0.073], ["O", 0.9232, 0.9303, 0.947], ["Ta", 0.3027, 0.1379, 0.6964], ["Ta", 0.9553, 0.6565, 0.1353], ["Al", 0.4761, 0.7123, 0.9988], ["O", 0.0073, 0.0251, 0.149], ["N", 0.1778, 0.4979, 0.8192], ["O", 0.0054, 0.4004, 0.4448], ["O", 0.69, 0.9054, 0.0049], ["O", 0.8624, 0.1232, 0.3337], ["N", 0.8696, 0.1624, 0.843], ["O", 0.4127, 0.7991, 0.0987], ["Ta", 0.2705, 0.6644, 0.4141], ["Ta", 0.7849, 0.8625, 0.8534], ["N", 0.0705, 0.7178, 0.7738], ["O", 0.4091, 0.9581, 0.3914], ["Ta", 0.3965, 0.3894, 0.3654], ["O", 0.6476, 0.1989, 0.295], ["Ta", 0.9275, 0.1039, 0.6782], ["O", 0.4781, 0.0421, 0.1926], ["O", 0.5783, 0.8453, 0.2435], ["O", 0.2464, 0.3859, 0.2844], ["O", 0.5948, 0.0968, 0.4841], ["O", 0.977, 0.2408, 0.6221]]}, "structure_after_r2scan": {"lattice_angstrom": [[11.632, -0.227, 0.085], [-0.227, 11.547, -0.069], [0.085, -0.069, 11.579]], "sites_fractional": [["Al", 0.9421, 0.1616, 0.1967], ["Ta", 0.2037, 0.4362, 0.6628], ["O", 0.5065, 0.7903, 0.8581], ["O", 0.3253, 0.1859, 0.1224], ["Ta", 0.904, 0.378, 0.5917], ["O", 0.4252, 0.2158, 0.6331], ["O", 0.5311, 0.3862, 0.4698], ["Ta", 0.2728, 0.0556, 0.0151], ["O", 0.0643, 0.0581, 0.7923], ["O", 0.6715, 0.9517, 0.7803], ["Al", 0.0998, 0.9233, 0.1973], ["N", 0.3961, 0.5982, 0.9314], ["O", 0.1855, 0.8924, 0.7074], ["Ta", 0.0681, 0.4307, 0.3141], ["Ta", 0.4827, 0.391, 0.6228], ["Ta", 0.5637, 0.2819, 0.8999], ["O", 0.8303, 0.3358, 0.7369], ["O", 0.3554, 0.7205, 0.7033], ["O", 0.803, 0.7363, 0.9565], ["N", 0.6139, 0.5657, 0.8423], ["Ta", 0.5102, 0.2083, 0.2124], ["O", 0.048, 0.7794, 0.1811], ["O", 0.7455, 0.7457, 0.7299], ["O", 0.0327, 0.4575, 0.6767], ["N", 0.8445, 0.5565, 0.8283], ["O", 0.4149, 0.9898, 0.9655], ["O", 0.7913, 0.2986, 0.4871], ["N", 0.3732, 0.4759, 0.733], ["Ta", 0.4268, 0.0955, 0.4736], ["O", 0.319, 0.3852, 0.5393], ["Ta", 0.3096, 0.4637, 0.9096], ["Ta", 0.9944, 0.0842, 0.9631], ["N", 0.1374, 0.1723, 0.0114], ["Ta", 0.5125, 0.9656, 0.8322], ["Ta", 0.1545, 0.9486, 0.4966], ["O", 0.8027, 0.0767, 0.5641], ["O", 0.5606, 0.5592, 0.6337], ["O", 0.9082, 0.9058, 0.7396], ["N", 0.4032, 0.2095, 0.3645], ["Ta", 0.1998, 0.7244, 0.6684], ["Ta", 0.7307, 0.5866, 0.7125], ["O", 0.4242, 0.9955, 0.7108], ["O", 0.2885, 0.1139, 0.8571], ["O", 0.0207, 0.9905, 0.5685], ["Ta", 0.47, 0.6201, 0.7693], ["O", 0.473, 0.3762, 0.2295], ["N", 0.2638, 0.0671, 0.5512], ["O", 0.5651, 0.1311, 0.852], ["O", 0.8196, 0.5335, 0.0865], ["O", 0.56, 0.2397, 0.0591], ["Ta", 0.0165, 0.5566, 0.8547], ["O", 0.8152, 0.7501, 0.1972], ["Ta", 0.6871, 0.8071, 0.1251], ["Ta", 0.0621, 0.8857, 0.8195], ["O", 0.0237, 0.6135, 0.0039], ["O", 0.166, 0.5767, 0.3259], ["Ta", 0.7305, 0.5834, 0.9689], ["O", 0.9903, 0.3894, 0.9089], ["N", 0.9653, 0.5357, 0.258], ["Ta", 0.4154, 0.8939, 0.2241], ["O", 0.8132, 0.5133, 0.5874], ["O", 0.2103, 0.5807, 0.5696], ["O", 0.205, 0.2753, 0.7065], ["O", 0.4127, 0.3349, 0.9112], ["O", 0.3894, 0.5566, 0.4005], ["O", 0.3279, 0.7696, 0.3051], ["O", 0.5829, 0.3438, 0.7375], ["Ta", 0.7414, 0.1571, 0.4297], ["Ta", 0.8574, 0.2986, 0.8929], ["Ta", 0.192, 0.2833, 0.1274], ["O", 0.7114, 0.3615, 0.9404], ["O", 0.2504, 0.9564, 0.1541], ["N", 0.1937, 0.7855, 0.5113], ["O", 0.1439, 0.9431, 0.9564], ["O", 0.2206, 0.4213, 0.0455], ["N", 0.0483, 0.2847, 0.2182], ["N", 0.6115, 0.6727, 0.0629], ["O", 0.1195, 0.962, 0.3444], ["O", 0.8951, 0.1938, 0.0486], ["O", 0.9291, 0.9243, 0.9429], ["Ta", 0.294, 0.1406, 0.7001], ["Ta", 0.9438, 0.6515, 0.1516], ["Al", 0.4785, 0.7184, 0.9956], ["O", 0.0048, 0.0306, 0.1423], ["N", 0.1815, 0.5153, 0.816], ["O", 0.0177, 0.397, 0.4616], ["O", 0.694, 0.9153, 0.0007], ["O", 0.852, 0.1248, 0.3149], ["N", 0.8816, 0.1404, 0.838], ["O", 0.407, 0.8021, 0.0917], ["Ta", 0.2693, 0.6603, 0.4072], ["Ta", 0.7838, 0.8671, 0.8519], ["N", 0.0642, 0.7157, 0.78], ["O", 0.4026, 0.9608, 0.3888], ["Ta", 0.3908, 0.3874, 0.368], ["O", 0.6445, 0.2051, 0.2944], ["Ta", 0.9246, 0.0844, 0.6715], ["O", 0.4765, 0.0465, 0.1904], ["O", 0.5776, 0.8527, 0.2367], ["O", 0.2406, 0.3747, 0.2862], ["O", 0.5899, 0.1013, 0.4876], ["O", 0.9792, 0.225, 0.6171]]}, "run_times": ["r²SCAN and HSE06 on the channel's crystal in our DFT code (8 atoms): 26 s on 16 vCPUs (Intel Xeon).", "melt, quench and vibrations of the glass with PET-MAD, 6 runs (102 atoms): 2,300 to 2,448 s each on 4 vCPUs (AMD EPYC).", "r²SCAN relaxation of the glass in our DFT code, 6 runs (102 atoms): 252 to 1,337 s each on 16 vCPUs (AMD EPYC, Intel Xeon).", "levels of the glass in our DFT code, once with HSE06 and twice with dielectric-dependent PBE0, 6 runs (102 atoms): 304 to 1,390 s each on 16 vCPUs (AMD EPYC, Intel Xeon).", "melt and quench of the insulator on the channel with PET-MAD, 10 runs (220 atoms): 478 to 1,344 s each on 16 vCPUs (AMD EPYC, Intel Xeon).", "r²SCAN relaxation of the stack in our DFT code, 10 runs (220 atoms): 142 to 582 s each on 16 vCPUs (AMD EPYC, Intel Xeon)."]}